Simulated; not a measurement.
{"formula": "CaRuRhAs2", "space_group": "I-4m2", "property": "electric field gradients and quadrupole couplings", "method": {"name": "r²SCAN", "program": "dft", "known_error": "In our tests on 74 crystals, 83 quadrupole couplings of various elements lay typically 10% from the measured ones, and within 25% four times in five, though small ones can be far off."}, "notes": ["The gradients are for atoms at rest. Vzz is the tensor's principal value of largest size. A coupling is the size of eQVzz/h, for the isotope's tabulated quadrupole moment Q (Stone, IAEA, INDC(NDS)-0833, 2021)."], "caution": "Some of these results are doubtful; see the notes after them.", "values": {"sites": {"Ca": {"Vzz_1e21_V_per_m2": -1.19, "asymmetry": 0.0, "isotope": "43Ca", "quadrupole_coupling_size_MHz": 1.17, "highest_NQR_line_MHz": 0.251}, "Ru": {"Vzz_1e21_V_per_m2": null}, "Rh": {"Vzz_1e21_V_per_m2": 1.66, "asymmetry": 0.0}, "As": {"Vzz_1e21_V_per_m2": -3.18, "asymmetry": 0.31, "Vzz_axis": "at right angles to c", "isotope": "75As", "quadrupole_coupling_size_MHz": 23.9, "highest_NQR_line_MHz": 12.1}}}, "structure": {"cell": {"a": 4.08, "c": 11.127}, "sites": [["Ca", "2a", 0, 0, 0], ["Ru", "2c", 0, 0.5, 0.25], ["Rh", "2d", 0, 0.5, 0.75], ["As", "4e", 0, 0, 0.3678]], "relaxed_in": "r²SCAN", "starting_structure": "a calculated one from the Alexandria database"}, "ground_state": {"method": "r²SCAN", "program": "dft", "energy_above_hull_meV_per_atom": 4, "magnetic_order": "none"}, "notes_on_the_results": {"notes": ["In 10²¹ V/m², Vzz comes out as −0.04 (asymmetry 0.00) at Ru. That isn't given as a value, since it changes much with the k-points.", "By Löwdin's projections, As's p orbital along the axis of Vzz holds 1.22 electrons, and the two across it 1.18 each on average. These counts move charge from anions to cations, so they compare only between sites with like neighbours, and to about 0.03 electron. In our tests an imbalance of under 0.2 electron followed the gradient poorly.", "At Ca and Rh, a coarser mesh of k-points may change the gradient by up to a quarter, or by 0.04 × 10²¹ V/m² where it is small."]}, "run_times": {"this_property": ["r²SCAN single point with electric field gradients, 2 runs (5 atoms): 32 s (2,048 k-points) and 49 s (4,000 k-points) on 4 vCPUs (AMD EPYC).", "r²SCAN single point (5 atoms, 864 k-points): 22 s on 4 vCPUs (AMD EPYC).", "Together these used 6.9 vCPU-minutes."]}}